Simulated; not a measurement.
{"film": "amorphous In–Ga–Zn oxide (In:Ga:Zn = 5:1:3)", "defect": "an oxygen vacancy", "method": "Plane-wave PAW DFT in VASP 6.6.1, with the potentials In_d, Ga_d_GW, Zn, O and H, at 450 eV, in a periodic amorphous cell of about 72 metal atoms, made self-consistent at the one k-point (¼, ¼, ¼). Each run begins with a rough one in PBEsol, which in a charged cell gives a BRMIX warning, as it starts from neutral atoms. Every run is a single point at a structure that r²SCAN relaxed in our DFT code, in a cell that a learned potential had quenched. A defect's structure is a minimum from a search about one site. It needn't be the lowest there, nor its charge the stable one. The cell has one defect for about 100 O, and a uniform background cancels any charge. Its O are matched to the perfect film's by the least movement, which also names any vacant site, and a distance from the defect is from the nearest of that site and its H. The O K edge is the absorption of X-rays by one O's 1s electron, in the dipole approximation, as the mean of three polarisations. The cell is made self-consistent, without spin, with a whole 1s electron or half of one taken from that O and from the cell, in the meta-GGA r²SCAN or LAK. With that density held, the empty levels are found at four special k-points. A line's energy is its level, plus the cost in total energy of the whole hole in the same functional, plus one constant for each method, which puts crystalline ZnO's highest peak at 537.6 eV, the median of seven published spectra, which span 1.1 eV. Lines are Gaussians, 1 eV wide at half height, and there are no vibrations or excitations of a second electron. Everything is for 528 to 548 eV. The edge is where the cross-section first reaches 0.25 Mb, the mean energy is weighted by it, and a peak is a maximum that stands out by 3% of the highest. An initial-state shift is the depth of r²SCAN's 1s level with no hole, less the mean in the perfect cell. For that, the levels of the half of the atoms that lie furthest from the defect are aligned with the perfect cell's. The O is the hydroxyl's, or at a vacancy the one within 4 Å whose level the vacancy changes most, up or down. It's compared with the O at the same site of the perfect film. A film's spectrum would be the mean over all its O. In, Ga and Zn count as bonded to O within 2.65, 2.35 and 2.5 Å, and to H within 2.45, 2.2 and 2.25, and H to O within 1.3. Sites with no such form, which can be most of them, give no value. Two sites that lead to one form count once, and a quantity is over those that have it in all its methods.", "film's_making": "The film is modelled by 6 cubic, periodic and stoichiometric cells of 168 atoms, with no surface and no hydrogen of their own. A learned potential cooled each from a melt, at 10 K/ps from 1,900 to 700 K, at no pressure. 2 more of this film's cells were dropped for beginning to crystallise. r²SCAN relaxed the cells to zero pressure, though a cube keeps a shear stress of about 1 GPa, and aged them: it put a vacancy (neutral, and +2) or a proton at each O, or a hydride beside each metal atom, relaxed, undid that and relaxed again, and kept any form that was over 0.04 eV lower with no O–O or metal–metal bond. A wider search can still find lower ones. A sputtered or ALD film isn't made so, and its structure may differ.", "known_errors": "At three sites in r²SCAN with a whole hole, a 3×3×3 mesh in place of the four k-points changed the cross-section by 1% on average, and moved the edge and peaks by at most 0.1 eV, though a faint peak can come or go. No larger cell was tried, and no second code has repeated a spectrum.", "lab_check": "Six measured peaks of crystalline β-Ga₂O₃, In₂O₃ and Mg(OH)₂ were compared with our nearest ones. On the scale that we had fixed beforehand, from the highest peaks of ZnO and MgO, r²SCAN's with a whole hole were 1.0 eV off on average, or 30% of the peaks' spacing, which misses our bar of 15%. That matched different peaks of MgO, so after seeing the spectra we set the scale here on ZnO alone. On it the miss is 0.5 eV (15%) with a whole hole in either functional, which is no fresh test. Half a hole does as well on the oxides, but gives no separate first peak in the hydroxide. The heights weren't checked, and we found no measured spectrum of a film like these or of a defect.", "summary_of": "O K edges", "density_g/cm³": 6.31, "cells": 6, "the change from the perfect film in the edge of the most changed O within 4 Å at charge +2, in eV": {"values": 27, "how_many_of_those_are_of_a_form_that": {"leaves a lasting rearrangement of the film": 13, "relaxes to another structure in HSE06": 1, "lies over another that a wider search found at its site": 7}, "mean": {"r²SCAN, whole hole": -0.2, "r²SCAN, half a hole": -0.25, "LAK, whole hole": -0.25}, "standard_deviation": {"r²SCAN, whole hole": 0.38, "r²SCAN, half a hole": 0.4, "LAK, whole hole": 0.4}, "least": {"r²SCAN, whole hole": -0.9, "r²SCAN, half a hole": -0.98, "LAK, whole hole": -1.02}, "most": {"r²SCAN, whole hole": 0.56, "r²SCAN, half a hole": 0.54, "LAK, whole hole": 0.59}, "mean_by_the_atom's_neighbours,_or_for_a_hydroxyl's_H_by_its_O's": {"In2Zn2 (6 values)": {"r²SCAN, whole hole": -0.33, "r²SCAN, half a hole": -0.37, "LAK, whole hole": -0.41}, "In3Zn (5 values)": {"r²SCAN, whole hole": -0.01, "r²SCAN, half a hole": -0.06, "LAK, whole hole": -0.05}}}, "the change from the perfect film in the edge of the most changed O within 4 Å at charge 0, in eV": {"values": 21, "how_many_of_those_are_of_a_form_that": {"is shallow in r²SCAN, and may ionise in a larger cell": 5, "relaxes to another structure in HSE06": 3}, "mean": {"r²SCAN, whole hole": -0.35, "r²SCAN, half a hole": -0.45, "LAK, whole hole": -0.34}, "standard_deviation": {"r²SCAN, whole hole": 0.29, "r²SCAN, half a hole": 0.39, "LAK, whole hole": 0.29}, "least": {"r²SCAN, whole hole": -1.09, "r²SCAN, half a hole": -1.55, "LAK, whole hole": -1.1}, "mean_by_the_atom's_neighbours,_or_for_a_hydroxyl's_H_by_its_O's": {"In2Ga (6 values)": {"r²SCAN, whole hole": -0.21, "r²SCAN, half a hole": -0.29, "LAK, whole hole": -0.21}, "In3Zn (5 values)": {"r²SCAN, whole hole": -0.44, "r²SCAN, half a hole": -0.53, "LAK, whole hole": -0.46}}}, "the change from the perfect film in the mean energy of the most changed O within 4 Å at charge +2, in eV": {"values": 27, "how_many_of_those_are_of_a_form_that": {"leaves a lasting rearrangement of the film": 13, "relaxes to another structure in HSE06": 1, "lies over another that a wider search found at its site": 7}, "mean": {"r²SCAN, whole hole": 0.02, "r²SCAN, half a hole": -0.03, "LAK, whole hole": 0.0}, "standard_deviation": {"r²SCAN, whole hole": 0.25, "r²SCAN, half a hole": 0.24, "LAK, whole hole": 0.25}, "least": {"r²SCAN, whole hole": -0.45, "r²SCAN, half a hole": -0.47, "LAK, whole hole": -0.46}, "most": {"r²SCAN, whole hole": 0.6, "r²SCAN, half a hole": 0.42, "LAK, whole hole": 0.59}, "mean_by_the_atom's_neighbours,_or_for_a_hydroxyl's_H_by_its_O's": {"In2Zn2 (6 values)": {"r²SCAN, whole hole": 0.04, "r²SCAN, half a hole": -0.04, "LAK, whole hole": 0.01}, "In3Zn (5 values)": {"r²SCAN, whole hole": -0.09, "LAK, whole hole": -0.12}}}, "the change from the perfect film in the mean energy of the most changed O within 4 Å at charge 0, in eV": {"values": 21, "how_many_of_those_are_of_a_form_that": {"is shallow in r²SCAN, and may ionise in a larger cell": 5, "relaxes to another structure in HSE06": 3}, "mean": {"r²SCAN, whole hole": -0.03, "r²SCAN, half a hole": -0.1, "LAK, whole hole": -0.03}, "standard_deviation": {"r²SCAN, whole hole": 0.18, "r²SCAN, half a hole": 0.21, "LAK, whole hole": 0.18}, "least": {"r²SCAN, whole hole": -0.39, "r²SCAN, half a hole": -0.54, "LAK, whole hole": -0.39}, "most": {"r²SCAN, whole hole": 0.21, "LAK, whole hole": 0.21}, "mean_by_the_atom's_neighbours,_or_for_a_hydroxyl's_H_by_its_O's": {"In2Ga (6 values)": {"r²SCAN, whole hole": 0.0, "r²SCAN, half a hole": -0.05, "LAK, whole hole": 0.0}, "In3Zn (5 values)": {"r²SCAN, whole hole": -0.08, "r²SCAN, half a hole": -0.18, "LAK, whole hole": -0.08}}}, "the edge of the most changed O within 4 Å at charge +2, in eV": {"values": 27, "how_many_of_those_are_of_a_form_that": {"leaves a lasting rearrangement of the film": 13, "relaxes to another structure in HSE06": 1, "lies over another that a wider search found at its site": 7}, "mean": {"r²SCAN, whole hole": 531.56, "r²SCAN, half a hole": 531.39, "LAK, whole hole": 531.45}, "standard_deviation": {"r²SCAN, whole hole": 0.36, "r²SCAN, half a hole": 0.42, "LAK, whole hole": 0.37}, "least": {"r²SCAN, whole hole": 530.99, "r²SCAN, half a hole": 530.64, "LAK, whole hole": 530.9}, "most": {"r²SCAN, whole hole": 532.24, "r²SCAN, half a hole": 532.2, "LAK, whole hole": 532.17}, "mean_by_the_atom's_neighbours,_or_for_a_hydroxyl's_H_by_its_O's": {"In2Zn2 (6 values)": {"r²SCAN, whole hole": 531.32, "r²SCAN, half a hole": 531.1, "LAK, whole hole": 531.18}, "In3Zn (5 values)": {"r²SCAN, whole hole": 531.6, "r²SCAN, half a hole": 531.36, "LAK, whole hole": 531.52}}}, "the edge of the most changed O within 4 Å at charge 0, in eV": {"values": 21, "how_many_of_those_are_of_a_form_that": {"is shallow in r²SCAN, and may ionise in a larger cell": 5, "relaxes to another structure in HSE06": 3}, "mean": {"r²SCAN, whole hole": 531.57, "r²SCAN, half a hole": 531.34, "LAK, whole hole": 531.53}, "standard_deviation": {"r²SCAN, whole hole": 0.43, "r²SCAN, half a hole": 0.51, "LAK, whole hole": 0.44}, "least": {"r²SCAN, whole hole": 530.71, "r²SCAN, half a hole": 530.35, "LAK, whole hole": 530.65}, "mean_by_the_atom's_neighbours,_or_for_a_hydroxyl's_H_by_its_O's": {"In2Ga (6 values)": {"r²SCAN, whole hole": 531.7, "r²SCAN, half a hole": 531.53, "LAK, whole hole": 531.68}, "In3Zn (5 values)": {"r²SCAN, whole hole": 531.07, "r²SCAN, half a hole": 530.78, "LAK, whole hole": 531.01}}}, "the mean energy of the most changed O within 4 Å at charge +2, in eV": {"values": 27, "how_many_of_those_are_of_a_form_that": {"leaves a lasting rearrangement of the film": 13, "relaxes to another structure in HSE06": 1, "lies over another that a wider search found at its site": 7}, "mean": {"r²SCAN, whole hole": 538.38, "r²SCAN, half a hole": 538.53, "LAK, whole hole": 538.33}, "least": {"r²SCAN, whole hole": 537.89, "r²SCAN, half a hole": 538.01, "LAK, whole hole": 537.86}, "most": {"r²SCAN, whole hole": 538.78, "r²SCAN, half a hole": 538.99, "LAK, whole hole": 538.72}, "mean_by_the_atom's_neighbours,_or_for_a_hydroxyl's_H_by_its_O's": {"In2Zn2 (6 values)": {"r²SCAN, whole hole": 538.34, "r²SCAN, half a hole": 538.43, "LAK, whole hole": 538.29}, "In3Zn (5 values)": {"r²SCAN, whole hole": 538.21, "r²SCAN, half a hole": 538.32, "LAK, whole hole": 538.17}}}, "the mean energy of the most changed O within 4 Å at charge 0, in eV": {"values": 21, "how_many_of_those_are_of_a_form_that": {"is shallow in r²SCAN, and may ionise in a larger cell": 5, "relaxes to another structure in HSE06": 3}, "mean": {"r²SCAN, whole hole": 538.38, "r²SCAN, half a hole": 538.54, "LAK, whole hole": 538.35}, "standard_deviation": {"r²SCAN, whole hole": 0.26, "r²SCAN, half a hole": 0.33, "LAK, whole hole": 0.25}, "most": {"r²SCAN, whole hole": 538.86, "r²SCAN, half a hole": 539.18, "LAK, whole hole": 538.82}, "mean_by_the_atom's_neighbours,_or_for_a_hydroxyl's_H_by_its_O's": {"In2Ga (6 values)": {"r²SCAN, whole hole": 538.35, "r²SCAN, half a hole": 538.54, "LAK, whole hole": 538.33}, "In3Zn (5 values)": {"r²SCAN, whole hole": 538.17, "r²SCAN, half a hole": 538.22, "LAK, whole hole": 538.15}}}}